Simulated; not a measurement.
{"formula": "Li6AsP", "space_group": "P-6m2", "property": "band gap", "method": {"name": "HSE06, without phonons or spin–orbit coupling, but for the values that name the coupling", "program": "dft", "known_error": "In our tests on 150 semiconductors to which it gave 1 to 4 eV, HSE06 missed the measured gap by 0.3 eV on average, and was up to about 1 eV too narrow in ionic ones."}, "notes": ["In our tests on 16 gaps under 4 eV, HSE06 with the coupling was 0.2 eV narrower than measured on average, and it can be 1 eV narrower in an ionic crystal."], "values": {"band_gap_eV": 1.2, "gap_type": "indirect", "valence_top_at": "Γ", "conduction_bottom_at": "K", "least_direct_gap_eV": 2.76, "least_direct_gap_at": "Γ", "band_gap_with_spin_orbit_eV": 1.13}, "structure": {"cell": {"a": 4.291, "c": 7.664}, "sites": [["Li", "1a", 0, 0, 0], ["Li", "1b", 0, 0, 0.5], ["Li", "2h", "1/3", "2/3", 0.3376], ["Li", "2i", "2/3", "1/3", 0.1687], ["As", "1c", "1/3", "2/3", 0], ["P", "1f", "2/3", "1/3", 0.5]], "relaxed_in": "r²SCAN", "starting_structure": "a calculated one from the Open Quantum Materials Database"}, "ground_state": {"method": "r²SCAN", "program": "dft", "energy_above_hull_meV_per_atom": 3, "band_gap_eV": 1.04, "magnetic_order": "none"}, "notes_on_the_results": {"notes": ["The gap with spin–orbit coupling is HSE06's, less the 0.07 eV that the coupling takes from the gap in r²SCAN on this structure."]}, "run_times": {"this_property": ["HSE06 single point with band energies (8 atoms, 196 k-points, bands at 2 k-points): 15 s on 16 vCPUs (Intel Xeon).", "r²SCAN+SOC single point with band energies (8 atoms, 81 k-points, with a search for the band edges over many further k-points): 8 s on 16 vCPUs (Intel Xeon).", "Together these used 6.1 vCPU-minutes.", "Of these, the runs added for a study of the band edges with spin–orbit coupling (methods run: r²SCAN+SOC) used 2.1 vCPU-minutes.", "A calculation may also rest on runs that weren't added for it."]}}